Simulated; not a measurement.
{"title": "Si₂H₆(g) → SiH₃* + SiH₃*, at the two atoms of one dimer (bare Ge and bare Sn) on otherwise H-covered Ge(001)-2×1", "sort": "dissociative adsorption", "process": "epitaxy on Ge from the vapour, or its doping, pretreatment or contamination", "equation": "Si₂H₆(g) → SiH₃* + SiH₃*", "surface": "H-covered Ge(001)-2×1: rows of dimers, eight to a cell. Each dangling bond bears H, except at the reacting site. The site is the two atoms of one dimer (Ge and Sn), which are bare. What it costs to uncover a site isn't counted. In the equation, * marks a group on the surface.", "molecules": ["disilane"], "series": [{"series": "dissociative adsorption, as the site's atoms change (reaction: Si₂H₆(g) → SiH₃* + SiH₃*; crystal: Ge; face: (001)-2×1; cover of the other sites: H; site: the two atoms of one dimer)", "what_changes": "the site's atoms", "here": "at the two atoms of one dimer (bare Ge and bare Sn)"}, {"series": "dissociative adsorption, as the reaction changes (crystal: Ge; face: (001)-2×1; cover of the other sites: H; at the two atoms of one dimer (bare Ge and bare Sn))", "what_changes": "the reaction", "here": "Si₂H₆(g) → SiH₃* + SiH₃*"}, {"series": "dissociative adsorption, as the site changes (reaction: Si₂H₆(g) → SiH₃* + SiH₃*; crystal: Ge; face: (001)-2×1; cover of the other sites: H; site's atoms: Ge and Sn)", "what_changes": "the site", "here": "at the two atoms of one dimer (bare Ge and bare Sn)"}], "method": {"slab": "The slab has 7 atomic layers, and was built at the bulk's r²SCAN+rVV10 lattice constants. Its lowest two layers are held, as is the underside's ending of H. The top's reconstruction and cover were chosen, and weren't tested against others. For this record DFT relaxed all but the 64 held atoms of the slab's 158 (SnGe₁₁₁H₄₆), in a periodic cell of 16.00 by 16.00 Å at 90° (2.56 nm²) that is 27.5 Å high.", "dft": "Plane-wave PAW DFT in our DFT code, with a cutoff of 510 eV (around which the plane waves fade out), the single k-point (0.25, 0.25), Gaussian smearing of 0.02 eV and a dipole correction. Each gas is one molecule in a box, at the same cutoff. Structures were converged on r²SCAN+rVV10's own forces, to 0.03 eV/Å unless a doubt says otherwise, by our optimiser, in which a learned potential only chooses the next point. Each energy is then a single point with a search for lower electronic states, magnetic ones included. The values in HSE06-D3(BJ), rev-vdW-DF2 and RPBE are such single points on r²SCAN+rVV10's structures, and not those methods' own minima or saddles. RPBE has no dispersion term, so can put a state that dispersion binds, as it does a large adsorbed molecule, far too high.", "search": "Paths were searched with the potential PET-MAD (PET-MAD-S 1.6, learned from r²SCAN without spin), with D3(BJ) added. From 2 choices of reacting atoms it relaxed 127 poses with the bonds half made, tried to climb from 11 of them to saddles, and drove the bonds from 10 other starts, and found 13 paths, repeats included. The choices were of these sorts: SiH₃ goes to the Ge atom and SiH₃ to the Sn atom; SiH₃ goes to the Sn atom and SiH₃ to the Ge atom. 3 of the lowest paths were then tried in DFT. The record gives one that runs downhill from the gas if there is one, and otherwise the lowest, preferring those without side reactions. Each saddle has a negative curvature in DFT, and was followed down on both sides. A lower path, or another reaction altogether, may exist. Any barrier between the gas and the path's start wasn't searched for in DFT.", "clusters": "A value “on a cluster” is the slab's in HSE06-D3(BJ), plus the named method's less HSE06-D3(BJ)'s on H18Ge8Si2Sn, which is cut from each structure around the reacting atoms, with H on its 12 cut bonds. A gas is its own cluster. Those runs are our DFT code's, all-electron and scalar-relativistic, with the functionals in x2c-TZVPPall with added diffuse functions, and with no counterpoise correction. Whatever the cluster leaves out, such as most of a molecule's binding by dispersion, stays the hybrid's. As a test of the cut, the change from r²SCAN+rVV10 to HSE06-D3(BJ) in the barrier differs by 0.04 eV between cluster and slab, or 11% of that value.", "zero_point_terms": "They are harmonic, from the vibrations of 14 atoms at and around the reacting bonds, with all the others held. Each is for r²SCAN+rVV10's own states, and needn't suit a method whose value is between others.", "warnings": "The optimiser's points go through the program's interface for dynamics, which can warn of a trajectory's energy whenever the search jumps to an unrelated structure. A real change of electronic state at a given structure shows against its single point, and is then listed as a doubt."}, "known_errors": ["This sort of step missed our check against measurements. Against 3 measured activation energies of hydrides' and HCl's sticking on Si(001) and Ge(001), with zero-point terms added and the lowest of our mechanisms for each, r²SCAN+rVV10 was off by 0.33 eV on average (98% of their mean size), and too low in each. On the same structures the error was 0.26 eV (77%) in HSE06-D3(BJ), 0.21 eV (62%) in rev-vdW-DF2, 0.19 eV (57%) in RPBE. An apparent activation energy of sticking is only a rough measure of the saddle's energy from the gas.", "In 94 random steps of this kind, a second search with two to four times the tries found a path more than 0.1 eV lower, or one with no barrier, in 6, where barriers averaged 1.0 eV. Six slower ones hadn't ended, and neither search can find a mechanism that wasn't among its routes.", "On our structures, mostly of non-metals, VASP's single points repeated 133 of r²SCAN+rVV10's barriers to 0.008 eV on average (1% of their mean size), and 159 reaction energies to 0.012 eV (1%). A finer k-mesh moved such values by under 0.01 eV on average (under 1%), and by 0.17 eV at most.", "Energies are electronic ones, extrapolated to no smearing, with no zero-point, thermal or entropy terms and no spin–orbit coupling. They hold for this slab and coverage, and the slab's size wasn't varied for this case."], "reacting_bonds": {"site_and_mechanism": "SiH₃ goes to the Ge atom and SiH₃ to the Sn atom", "bonds_to_form": ["Si159–Ge11", "Si160–Sn12"], "bonds_to_break": ["Si159–Si160"]}, "outcome": "One saddle was found on the path.", "values": [{"quantity": "barrier", "definition": "The energy of the saddle less that of the path's start.", "eV": {"r²SCAN+rVV10": 0.36, "HSE06-D3(BJ)": 0.32, "rev-vdW-DF2": 0.4, "RPBE": 0.62, "ωB97M-V on a cluster": 0.36}, "agreement": "The slab's 3 methods with dispersion span 0.08 eV, or 22% of r²SCAN+rVV10's value.", "zero_point_term_to_add_eV": {"r²SCAN+rVV10": 0.02}}, {"quantity": "saddle's energy from the gas", "definition": "The energy of the saddle less that of the reactants apart. It's negative where the saddle lies below the gas's level.", "eV": {"r²SCAN+rVV10": -0.1, "HSE06-D3(BJ)": -0.3, "rev-vdW-DF2": 0.0, "RPBE": 0.83, "ωB97M-V on a cluster": -0.2}, "agreement": "The slab's 3 methods with dispersion span 0.30 eV. RPBE, without dispersion, has the opposite sign to r²SCAN+rVV10.", "zero_point_term_to_add_eV": {"r²SCAN+rVV10": 0.04}}, {"quantity": "reverse barrier", "definition": "The energy of the saddle less that of the path's end.", "eV": {"r²SCAN+rVV10": 1.7, "HSE06-D3(BJ)": 1.68, "rev-vdW-DF2": 1.42, "RPBE": 1.75, "ωB97M-V on a cluster": 1.8}, "agreement": "The slab's 3 methods with dispersion span 0.28 eV, or 16% of r²SCAN+rVV10's value.", "zero_point_term_to_add_eV": {"r²SCAN+rVV10": 0.01}}, {"quantity": "largest rise", "definition": "Each method's own largest rise from one state to a later one, between the reactants and the products, among the states that it calculated. In r²SCAN+rVV10 it's from the path's start to the saddle.", "eV": {"r²SCAN+rVV10": 0.36, "HSE06-D3(BJ)": 0.32, "rev-vdW-DF2": 0.4, "RPBE": 0.83, "ωB97M-V on a cluster": 0.36}, "agreement": "The slab's 3 methods with dispersion span 0.08 eV, or 22% of r²SCAN+rVV10's value.", "zero_point_term_to_add_eV": {"r²SCAN+rVV10": 0.02}}, {"quantity": "adsorption energy", "definition": "The energy of the path's start less that of the reactants apart. It's negative where the gas binds, before it reacts. Only places near the reacting sites were searched.", "eV": {"r²SCAN+rVV10": -0.46, "HSE06-D3(BJ)": -0.62, "rev-vdW-DF2": -0.4, "RPBE": 0.21, "ωB97M-V on a cluster": -0.57}, "agreement": "The slab's 3 methods with dispersion agree on the sign, and span 0.22 eV, or 48% of r²SCAN+rVV10's value. RPBE, without dispersion, has the opposite sign to r²SCAN+rVV10.", "zero_point_term_to_add_eV": {"r²SCAN+rVV10": 0.02}}, {"quantity": "reaction energy", "definition": "The energy of the path's end less that of the reactants apart. It's negative where the step releases energy. The product is the minimum in which this path ends, and may not be the lowest.", "eV": {"r²SCAN+rVV10": -1.8, "HSE06-D3(BJ)": -1.99, "rev-vdW-DF2": -1.42, "RPBE": -0.92, "ωB97M-V on a cluster": -2.0}, "agreement": "The slab's 3 methods with dispersion agree on the sign, and span 0.57 eV, or 32% of r²SCAN+rVV10's value. RPBE, without dispersion, has the same sign as r²SCAN+rVV10.", "zero_point_term_to_add_eV": {"r²SCAN+rVV10": 0.03}}], "rate_constants": {"about": "log₁₀ of rates in s⁻¹ over one saddle at one site, by harmonic transition-state theory. Each takes its method's energies, and r²SCAN+rVV10's quantum vibrations of the atoms that the zero-point terms cover, with those under 50 cm⁻¹ raised to that. The spread is that of the methods with dispersion. It isn't the whole error, since tunnelling, other paths, anharmonic motion and the other atoms' entropy are left out. None is given where a barrier is too low for the theory, or from a molecule that the method binds by under 3kT. They haven't been checked against measurements, and aren't rates of growth or etching.", "tables": [{"of": "From the gas over the saddle. It's for a free site and an ideal gas at 1 Torr, and holds while adsorbed molecules mostly desorb again. None is given where they would mostly fill the site.", "rates": [{"celsius": 300, "log10_per_second": {"r²SCAN+rVV10": 1.6, "HSE06-D3(BJ)": 3.3, "rev-vdW-DF2": 0.7, "RPBE": -6.6, "ωB97M-V on a cluster": 2.5}, "spread_in_decades": 2.6}, {"celsius": 400, "log10_per_second": {"r²SCAN+rVV10": 1.6, "HSE06-D3(BJ)": 3.1, "rev-vdW-DF2": 0.8, "RPBE": -5.4, "ωB97M-V on a cluster": 2.3}, "spread_in_decades": 2.3}, {"celsius": 500, "log10_per_second": {"r²SCAN+rVV10": 1.6, "HSE06-D3(BJ)": 2.9, "rev-vdW-DF2": 0.9, "RPBE": -4.5, "ωB97M-V on a cluster": 2.3}, "spread_in_decades": 2.0}]}, {"of": "From the path's start over the saddle. The molecule can desorb instead, so this doesn't rank gases by how readily they react.", "rates": [{"celsius": 300, "log10_per_second": {"r²SCAN+rVV10": 8.5, "HSE06-D3(BJ)": 8.9, "rev-vdW-DF2": 8.1, "RPBE": null, "ωB97M-V on a cluster": 8.5}, "spread_in_decades": 0.8}, {"celsius": 400, "log10_per_second": {"r²SCAN+rVV10": 9.0, "HSE06-D3(BJ)": 9.3, "rev-vdW-DF2": 8.7, "RPBE": null, "ωB97M-V on a cluster": 9.0}, "spread_in_decades": 0.6}, {"celsius": 500, "log10_per_second": {"r²SCAN+rVV10": 9.3, "HSE06-D3(BJ)": 9.6, "rev-vdW-DF2": 9.1, "RPBE": null, "ωB97M-V on a cluster": 9.3}, "spread_in_decades": 0.5}]}, {"of": "Backwards from the path's end over the saddle.", "rates": [{"celsius": 300, "log10_per_second": {"r²SCAN+rVV10": -3.6, "HSE06-D3(BJ)": -3.5, "rev-vdW-DF2": -1.2, "RPBE": -4.0, "ωB97M-V on a cluster": -4.5}, "spread_in_decades": 3.3}, {"celsius": 400, "log10_per_second": {"r²SCAN+rVV10": -1.4, "HSE06-D3(BJ)": -1.3, "rev-vdW-DF2": 0.7, "RPBE": -1.8, "ωB97M-V on a cluster": -2.1}, "spread_in_decades": 2.8}, {"celsius": 500, "log10_per_second": {"r²SCAN+rVV10": 0.3, "HSE06-D3(BJ)": 0.4, "rev-vdW-DF2": 2.1, "RPBE": -0.1, "ωB97M-V on a cluster": -0.4}, "spread_in_decades": 2.5}]}]}, "notes": ["Where two minima follow each other on the path, the saddle between them wasn't located. They can differ in conformation or in bonding.", "HSE06-D3(BJ)'s values, and those on a cluster that build on them, are less sure, since the program warned of the path's start (dispersion reference change)."], "states": {"about": "All of these are r²SCAN+rVV10's, unless a key names another method. An atom's number is its place in the cell, and a bonded neighbour is any atom within about 1.3 times the sum of the covalent radii, which at a saddle can be a mere contact. Energies count from the surface before the step, with any arriving gas far away. An imaginary wavenumber is from DFT's curvature along a direction that the optimiser's model gave, so its size is a lower limit. Stiff vibrations are the harmonic ones above 1300 cm⁻¹, of the atoms around the reacting bonds alone. Bader's charges are left out where their basins were doubtful, and on a slab with covalent bonds between like atoms, where their signs can mislead. Löwdin's are on another scale, and are too positive by the electrons that their orbitals miss, as their mean shows. A slab's gap and edges are those of the whole thin slab at its k-points, surface states and underside included, so they aren't the material's own. Those points omit Γ, so they can overstate even the slab's gap, and serve only to compare states. Where a molecule has no bound empty level, its LUMO is a state of its box. The dipole is the whole cell's, and is positive where its positive end is on top.", "in_order": [{"state": "the surface before the step", "is": "a minimum", "bonded_neighbours_Å": {"Ge11": "Ge23 2.43, Ge27 2.43, Sn12 2.73", "Sn12": "Ge28 2.71, Ge24 2.71, Ge11 2.73"}, "loewdin_charges_e": {"Ge11": 0.16, "Sn12": 0.08, "mean of all atoms": 0.03}, "gap_eV": {"r²SCAN+rVV10": 1.05, "HSE06-D3(BJ)": 1.43}, "band_edges_from_the_vacuum_eV": {"r²SCAN+rVV10": {"highest_filled": -5.06, "lowest_empty": -4.02}, "HSE06-D3(BJ)": {"highest_filled": -5.22, "lowest_empty": -3.79}}, "dipole_e_Å": 0.17}, {"state": "the arriving gas", "is": "a molecule of Si₂H₆", "lengths_Å": {"Si159–Si160": 2.34}, "stiff_vibrations_per_cm": [2209, 2214, 2215, 2216, 2224, 2225], "bonded_neighbours_Å": {"Si159": "H164 1.48, H165 1.48, H166 1.48, Si160 2.34", "Si160": "H163 1.48, H162 1.48, H161 1.48, Si159 2.34"}, "loewdin_charges_e": {"Si159": 0.4, "Si160": 0.4, "mean of all atoms": 0.05}, "homo_lumo_gap_eV": {"r²SCAN+rVV10": 7.19, "HSE06-D3(BJ)": 7.45}}, {"state": "the path's start", "is": "a minimum", "energy_eV": -0.46, "lengths_Å": {"Si159–Ge11": 3.23, "Si160–Sn12": 4.34, "Si159–Si160": 2.34}, "stiff_vibrations_per_cm": [1881, 2209, 2216, 2224, 2231, 2240], "bonded_neighbours_Å": {"Ge11": "Ge27 2.45, Ge23 2.45, Sn12 2.77", "Sn12": "Ge28 2.71, Ge24 2.71, Ge11 2.77", "Si159": "H166 1.48, H164 1.49, H165 1.54, Si160 2.34", "Si160": "H161 1.48, H162 1.48, H163 1.48, Si159 2.34"}, "loewdin_charges_e": {"Ge11": 0.13, "Sn12": 0.05, "Si159": 0.45, "Si160": 0.4, "mean of all atoms": 0.03}, "gap_eV": {"r²SCAN+rVV10": 1.41, "HSE06-D3(BJ)": 1.81}, "dipole_e_Å": 0.46}, {"state": "the saddle", "is": "a saddle", "energy_eV": -0.1, "lengths_Å": {"Si159–Ge11": 2.86, "Si160–Sn12": 3.61, "Si159–Si160": 2.46}, "angles_deg": {"Si160–Si159–Ge11": 62, "Si159–Si160–Sn12": 117}, "imaginary_wavenumber_per_cm": 106, "stiff_vibrations_per_cm": [2128, 2202, 2226, 2229, 2244, 2258], "bonded_neighbours_Å": {"Ge11": "Ge23 2.47, Ge27 2.47, Si160 2.76, Si159 2.86, Sn12 2.83", "Sn12": "Ge28 2.69, Ge24 2.70, Ge11 2.83", "Si159": "H165 1.48, H166 1.48, H164 1.48, Si160 2.46, Ge11 2.86", "Si160": "H162 1.48, H161 1.48, H163 1.50, Si159 2.46, Ge11 2.76"}, "loewdin_charges_e": {"Ge11": 0.05, "Sn12": 0.08, "Si159": 0.44, "Si160": 0.44, "mean of all atoms": 0.03}, "gap_eV": {"r²SCAN+rVV10": 1.31, "HSE06-D3(BJ)": 1.71}, "dipole_e_Å": 0.38}, {"state": "intermediate 1", "is": "a minimum", "energy_eV": -0.4, "lengths_Å": {"Si159–Ge11": 2.4, "Si160–Sn12": 3.25, "Si159–Si160": 3.1}, "other_bonds_since_the_reactants": "Ge11–Si160 formed"}, {"state": "the path's end", "is": "a minimum", "energy_eV": -1.8, "lengths_Å": {"Si159–Ge11": 2.37, "Si160–Sn12": 2.58, "Si159–Si160": 4.59}, "stiff_vibrations_per_cm": [2202, 2204, 2212, 2214, 2218, 2219], "bonded_neighbours_Å": {"Ge11": "Si159 2.37, Ge27 2.45, Ge23 2.45, Sn12 2.68", "Sn12": "Si160 2.58, Ge24 2.62, Ge28 2.62, Ge11 2.68", "Si159": "H166 1.49, H165 1.49, H164 1.49, Ge11 2.37", "Si160": "H162 1.48, H161 1.48, H163 1.48, Sn12 2.58"}, "loewdin_charges_e": {"Ge11": -0.09, "Sn12": 0.21, "Si159": 0.43, "Si160": 0.36, "mean of all atoms": 0.03}, "gap_eV": {"r²SCAN+rVV10": 1.78, "HSE06-D3(BJ)": 2.17}, "dipole_e_Å": 0.23}]}, "structures": {"about": "Positions in Å of the reacting groups and the atoms that hold them, with the vacuum along +z. The slab is periodic in its plane, so two bonded atoms may be printed a cell apart. The minima and saddles are r²SCAN+rVV10's.", "the path's start": "Ge11 8.94 8.01 15.12; Sn12 11.56 8.01 16.02; Ge23 8.10 5.97 14.05; Ge24 11.90 6.07 14.16; Ge27 8.09 10.04 14.04; Ge28 11.91 9.93 14.14; Si159 7.15 7.20 17.68; Si160 8.87 6.15 18.86; H161 9.92 5.66 17.95; H162 9.44 7.14 19.81; H163 8.29 5.01 19.63; H164 6.31 8.06 18.55; H165 7.77 8.21 16.70; H166 6.29 6.31 16.86", "the saddle": "Ge11 8.91 7.99 15.22; Sn12 11.64 8.01 15.97; Ge23 8.12 5.97 14.06; Ge24 11.91 6.06 14.12; Ge27 8.12 10.03 14.07; Ge28 11.92 9.94 14.12; Si159 6.50 7.88 16.75; Si160 8.64 7.75 17.96; H161 9.46 6.53 17.89; H162 9.38 9.00 18.22; H163 7.68 7.57 19.10; H164 6.00 8.99 17.59; H165 6.06 8.12 15.36; H166 6.01 6.55 17.19", "the path's end": "Ge11 8.61 8.00 15.41; Sn12 11.29 8.00 15.55; Ge23 8.11 6.00 14.08; Ge24 11.91 5.94 14.07; Ge27 8.11 10.00 14.08; Ge28 11.91 10.06 14.07; Si159 7.65 8.03 17.58; Si160 12.22 7.96 17.96; H161 13.22 6.87 18.08; H162 12.87 9.26 18.27; H163 11.13 7.72 18.93; H164 8.17 9.19 18.33; H165 6.17 8.13 17.50; H166 8.01 6.78 18.30"}, "run_times": ["relaxations with the learned potential PET-MAD and D3(BJ) (158 atoms): 48 s on 8 vCPUs (AMD EPYC).", "r²SCAN+rVV10 relaxation in our DFT code, with the learned potential PET-MAD choosing the steps, 6 runs (158 to 166 atoms): 99 to 875 s each on 16 vCPUs (AMD EPYC, Intel Xeon).", "r²SCAN+rVV10 single point in our DFT code, with a search for lower electronic states, 10 runs (158 to 166 atoms): 179 to 691 s each on 16 vCPUs (AMD EPYC, Intel Xeon).", "search for the step's paths with the learned potential PET-MAD and D3(BJ) (166 atoms): 3,289 s on 16 vCPUs (AMD EPYC).", "r²SCAN+rVV10 relaxation of a molecule in our DFT code, with the learned potential PET-MAD choosing the steps (8 atoms): 16 s on 8 vCPUs (AMD EPYC).", "r²SCAN+rVV10 single point of a molecule in our DFT code, with a search for lower electronic states (8 atoms): 25 s on 8 vCPUs (AMD EPYC).", "r²SCAN+rVV10 search for saddles and their ends in our DFT code, with the learned potential PET-MAD choosing the steps (166 atoms): 9,834 s on 16 vCPUs (Intel Xeon).", "rev-vdW-DF2 single point of a molecule in our DFT code, with a search for lower electronic states (8 atoms): 11 s on 8 vCPUs (AMD EPYC).", "RPBE single point of a molecule in our DFT code, with a search for lower electronic states (8 atoms): 6 s on 8 vCPUs (AMD EPYC).", "HSE06-D3(BJ) single point of a molecule in our DFT code, with a search for lower electronic states (8 atoms): 13 s on 8 vCPUs (AMD EPYC).", "rev-vdW-DF2 single point in our DFT code, with a search for lower electronic states (158 atoms): 657 s on 16 vCPUs (Intel Xeon).", "RPBE single point in our DFT code, with a search for lower electronic states (158 atoms): 321 s on 16 vCPUs (Intel Xeon).", "HSE06-D3(BJ) single point in our DFT code, with a search for lower electronic states (158 atoms): 40 s on one H100.", "rev-vdW-DF2 single points on 3 structures in our DFT code, with a search for lower electronic states (166 atoms): 925 s on 16 vCPUs (Intel Xeon).", "RPBE single points on 3 structures in our DFT code, with a search for lower electronic states (166 atoms): 718 s on 16 vCPUs (AMD EPYC).", "HSE06-D3(BJ) single points on 3 structures in our DFT code, with a search for lower electronic states (166 atoms): 126 s on one H100.", "r²SCAN+rVV10 force constants by finite differences in our DFT code, 4 runs (158 to 166 atoms): 1,089 to 3,545 s each on 16 vCPUs (AMD EPYC, Intel Xeon).", "r²SCAN+rVV10 force constants by finite differences in our DFT code (8 atoms): 80 s on 8 vCPUs (AMD EPYC).", "single points of a molecule or a capped cluster in HSE06-D3(BJ), ωB97M-V, r²SCAN+rVV10, in a triple-zeta basis, in our DFT code, 2 runs (8 to 21 atoms): 5 to 44 s each on 8 vCPUs (AMD EPYC, AMD EPYC 9755).", "single points of a molecule or a capped cluster in HSE06-D3(BJ), ωB97M-V, r²SCAN+rVV10, in a triple-zeta basis, in our DFT code, 3 runs (29 atoms): 48 to 79 s each on 16 vCPUs (AMD EPYC, Intel Xeon)."]}